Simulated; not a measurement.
{"formula": "SiC", "space_group": "R3m", "property": "Raman spectrum", "method": {"name": "harmonic modes at Γ, from force constants, Born charges and Raman tensors by perturbation theory in r²SCAN, with Placzek's formula for a powder's areas at 532 nm and 300 K, off resonance", "program": "The DFT code, with our own scripts for the modes, their symmetries and their areas", "known_error": "In our tests on 40 insulators, half of 110 measured Raman lines were met within 1.4%, and nine in ten within 7%; the line of largest area was the one that is measured strongest in 8 of 10 crystals (whose spectra we took from memory), and no efficiency was set against a measured one."}, "notes": ["Strongest means of largest area. Widths aren't calculated, and a narrow line may stand taller.", "Only a few kinds of bond are examined in naming a mode's motion, so it may also stretch others.", "The remaining notes are on the crystal's structure and ground state.", "The gap in r²SCAN is typically 20 to 30% too narrow, by our tests."], "caution": "Some of these results are doubtful; see the notes after them.", "structure": {"cell": {"a": 3.078, "c": 37.775}, "sites": [["Si", "3a", 0, 0, 0], ["Si", "3a", 0, 0, 0.1334], ["Si", "3a", 0, 0, 0.2668], ["Si", "3a", 0, 0, 0.5334], ["Si", "3a", 0, 0, 0.7334], ["C", "3a", 0, 0, 0.05], ["C", "3a", 0, 0, 0.1833], ["C", "3a", 0, 0, 0.3167], ["C", "3a", 0, 0, 0.5835], ["C", "3a", 0, 0, 0.7835]], "relaxed_in": "r²SCAN", "starting_structure": "a calculated one from the Materials Project"}, "values": {"lines_allowed_by_symmetry": 18, "strongest_line_cm-1": 788, "strongest_line_percent_of_area": 33, "strongest_line_efficiency_1e-9_per_cm_per_sr": 51, "total_efficiency_1e-9_per_cm_per_sr": 150, "lines": [{"frequency_cm-1": 170, "symmetry": "E", "area_percent_of_strongest": "<1", "kinetic_energy_and_motion": "Si 72%, C 28%"}, {"frequency_cm-1": 175, "symmetry": "E", "area_percent_of_strongest": 11, "kinetic_energy_and_motion": "Si 72%, C 28%"}, {"frequency_cm-1": 260, "symmetry": "E", "area_percent_of_strongest": 3, "kinetic_energy_and_motion": "Si 74%, C 26%"}, {"frequency_cm-1": 262, "symmetry": "E", "area_percent_of_strongest": 5, "kinetic_energy_and_motion": "Si 74%, C 26%"}, {"frequency_cm-1": 335, "symmetry": "A1", "area_percent_of_strongest": "<1", "kinetic_energy_and_motion": "Si 74%, C 26%"}, {"frequency_cm-1": 338, "symmetry": "A1", "area_percent_of_strongest": "<1", "kinetic_energy_and_motion": "Si 73%, C 27%"}, {"frequency_cm-1": 572, "symmetry": "A1", "area_percent_of_strongest": 2, "kinetic_energy_and_motion": "Si 90%"}, {"frequency_cm-1": 576, "symmetry": "A1", "area_percent_of_strongest": "<1", "kinetic_energy_and_motion": "Si 90%"}, {"frequency_cm-1": 770, "symmetry": "E", "area_percent_of_strongest": "<1", "kinetic_energy_and_motion": "C 74%, Si 26%; stretches Si–C"}, {"frequency_cm-1": 772, "symmetry": "E", "area_percent_of_strongest": 37, "kinetic_energy_and_motion": "C 74%, Si 26%; stretches Si–C"}, {"frequency_cm-1": 788, "symmetry": "E", "area_percent_of_strongest": 71, "kinetic_energy_and_motion": "C 72%, Si 28%; stretches Si–C"}, {"frequency_cm-1": 788, "symmetry": "A1", "area_percent_of_strongest": 100, "kinetic_energy_and_motion": "C 70%, Si 30%; stretches Si–C"}, {"frequency_cm-1": 790, "symmetry": "E", "area_percent_of_strongest": 4, "kinetic_energy_and_motion": "C 72%, Si 28%; stretches Si–C"}, {"frequency_cm-1": 800, "symmetry": "E", "area_percent_of_strongest": 60, "kinetic_energy_and_motion": "C 70%, Si 30%; stretches Si–C"}, {"frequency_cm-1": 866, "symmetry": "A1", "area_percent_of_strongest": "<1", "kinetic_energy_and_motion": "C 90%; stretches Si–C"}, {"frequency_cm-1": 867, "symmetry": "A1", "area_percent_of_strongest": 1, "kinetic_energy_and_motion": "C 90%; stretches Si–C"}, {"frequency_cm-1": 939, "symmetry": "A1", "area_percent_of_strongest": 1, "kinetic_energy_and_motion": "C 73%, Si 27%; stretches Si–C"}, {"frequency_cm-1": 945, "symmetry": "A1", "area_percent_of_strongest": "<1", "kinetic_energy_and_motion": "C 74%, Si 26%; stretches Si–C"}], "optical_modes_by_where_symmetry_allows_them": {"Raman and infrared": "9A1 + 9E"}, "mean_electronic_permittivity": 6.61}, "measured": ["Measured: electronic permittivity 6.52 (15R, in the basal plane, 300 K)."], "ground_state": {"method": "r²SCAN", "program": "dft", "energy_above_hull_meV_per_atom": 0, "magnetic_order": "none"}, "notes_on_the_results": {"notes": ["The line at 788 cm⁻¹ is 71% as strong as the strongest, so the calculation's error could make them change places.", "A spectrum might not resolve the strongest and the lines at 787.7 and 790.2 cm⁻¹. As one line, they would have an efficiency of 89.9 × 10⁻⁹ per cm and steradian, but only vibrations that symmetry makes equal count as one line here.", "In the vibration at 788 cm⁻¹, with the largest move of an atom taken as 0.1 Å, the first-order changes of length include −0.05 to +0.14 Å for Si–C (1.88 to 1.89 Å long).", "For the three strongest lines, the sites with at least 15% of the kinetic energy are: C5 (16%) and C4 (15%) in the A1 line at 788 cm⁻¹; C3 (43%), Si1 (16%) and C2 (15%) in the E line at 788 cm⁻¹; C1 (16%) and C3 (16%) in the E line at 800 cm⁻¹. An element's sites are numbered in the structure's order.", "Polar modes are given at their transverse frequencies, with only the Raman area that is scattered within about 15 cm⁻¹ of those. Their longitudinal and oblique waves scatter at other frequencies, up to 978 cm⁻¹, and are left out of the lines, the total and the shares.", "A separate calculation of its harmonic spectrum, by frozen waves, found no imaginary mode at its own wavevectors."]}, "run_times": {"this_property": ["r²SCAN DFPT Γ-point phonons, permittivity and Born charges with their ground state (10 atoms, 121 k-points, 256-point k-mesh for the density and further k-points of its own for the field's response): 18 s on 16 vCPUs (AMD EPYC).", "r²SCAN DFPT Raman tensors and χ⁽²⁾ with their ground state (10 atoms, 25 k-points, 675-point k-mesh for the density and further k-points of its own for the field's response): 1.7 min on 16 vCPUs (Intel Xeon).", "Together these used 32 vCPU-minutes."]}}